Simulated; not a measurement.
{"formula": "LuOBr", "space_group": "P4/nmm", "property": "Seebeck coefficient against doping and temperature", "of": {"carriers": "holes"}, "method": {"name": "Boltzmann equation at a constant relaxation time, on HSE06's bands with spin–orbit coupling, as our own script fitted them to its levels and r²SCAN's", "program": "The DFT code and BoltzTraP2 26.3.1", "known_error": "In our only tests with gaps over 1 eV in r²SCAN, on three oxides and TiCoSb, whose gaps reach 2.2 eV, it fell short of all 14 measured coefficients, typically by a third. Our checks add no k-points between the lines that a note describes, so a value can occasionally be off by several times what they show, above all where many bands cross near an edge, as in a supercell."}, "notes": ["Each mass is that of one parabolic band with as many holes and the same conductivity or Seebeck coefficient.", "The values without an axis are for grains of all orientations side by side.", "While one sign of carrier conducts, the coefficient depends on how the relaxation time changes with energy, and not on its length. The second set of values has scattering in proportion to the density of states, which in doped crystals missed measurements by more, nearly always falling short, and sometimes had the wrong sign.", "Doping only moves the Fermi level in the static crystal's bands, which is crude at 10²¹ per cm³. Phonon drag and polarons are left out, and whether the crystal can be so doped or so heated isn't calculated.", "The remaining notes are on the crystal's structure and ground state.", "A real form can lie above another if it is made at high pressure or temperature. DFT can also misrank two forms, as r²SCAN puts rutile above anatase, and hcp Co above bcc.", "The gap in r²SCAN+rVV10 is typically 20 to 30% too narrow, by our tests."], "caution": "Some of these results are doubtful; see the notes after them.", "structure": {"origin_choice": 2, "cell": {"a": 3.743, "c": 8.298}, "sites": [["Lu", "2c", 0.25, 0.25, 0.1334], ["O", "2a", 0.75, 0.25, 0], ["Br", "2c", 0.25, 0.25, 0.67]], "relaxed_in": "r²SCAN+rVV10", "starting_structure": "a measured one from the Crystallography Open Database"}, "values": {"net_doping_per_cm3": [1e+18, 1e+19, 1e+20, 1e+21], "seebeck_coefficient_microvolt_per_K": {"300 K": [558, 363, 191, 73], "600 K": [681, 483, 291, 128], "900 K": [744, 545, 350, 169]}, "seebeck_coefficient_with_scattering_by_density_of_states_microvolt_per_K": {"300 K": [465, 272, 115, 37], "600 K": [592, 395, 209, 73], "900 K": [661, 463, 270, 104]}, "seebeck_coefficient_by_axis_microvolt_per_K": {"a": {"300 K": [582, 387, 210, 78], "600 K": [701, 503, 310, 143], "900 K": [767, 569, 372, 191]}, "c": {"300 K": [537, 342, 171, 66], "600 K": [656, 458, 268, 102], "900 K": [708, 509, 313, 126]}}, "conductivity_over_relaxation_time_1e18_per_ohm_m_s": {"300 K": [0.019, 0.19, 1.7, 15], "600 K": [0.016, 0.16, 1.6, 15], "900 K": [0.015, 0.15, 1.5, 13]}, "conductivity_over_relaxation_time_by_axis_1e18_per_ohm_m_s": {"a": {"300 K": [0.013, 0.13, 1.3, 14], "600 K": [0.013, 0.13, 1.3, 14], "900 K": [0.013, 0.13, 1.3, 13]}, "c": {"300 K": [0.03, 0.3, 2.6, 19], "600 K": [0.022, 0.22, 2.1, 17], "900 K": [0.017, 0.17, 1.7, 14]}}, "fermi_level_below_the_valence_band_top_eV": {"300 K": [-0.1, -0.04, 0.04, 0.17], "600 K": [-0.26, -0.14, -0.02, 0.15], "900 K": [-0.46, -0.28, -0.1, 0.12]}, "conductivity_mass_in_electron_masses": {"300 K": [1.5, 1.5, 1.6, 1.8], "600 K": [1.7, 1.7, 1.8, 1.9], "900 K": [1.9, 1.9, 1.9, 2.1]}, "seebeck_mass_in_electron_masses": {"300 K": [1.7, 1.7, 1.9, 2.5], "600 K": [2.1, 2.1, 2.2, 2.4], "900 K": [2.3, 2.3, 2.3, 2.4]}, "highest_power_factor_over_relaxation_time_1e10_W_per_m_K2_s": {"300 K": 8.2, "600 K": 24, "900 K": 39}, "doping_at_that_power_factor_per_cm3": {"300 K": 1e+21, "600 K": 9e+20, "900 K": 1e+21}, "seebeck_coefficient_at_that_power_factor_microvolt_per_K": {"300 K": 73, "600 K": 132, "900 K": 169}, "with_a_coefficient_of_at_least_100_microvolt_per_K": {"highest_power_factor_over_relaxation_time_1e10_W_per_m_K2_s": {"300 K": 8.1}, "doping_at_that_power_factor_per_cm3": {"300 K": 5e+20}, "seebeck_coefficient_at_that_power_factor_microvolt_per_K": {"300 K": 100}}, "gap_of_these_bands_eV": 5.37}, "ground_state": {"method": "r²SCAN+rVV10", "program": "dft", "energy_above_hull_meV_per_atom": 13, "magnetic_order": "none"}, "notes_on_the_results": {"notes": ["The bands are r²SCAN's, corrected by a fit to HSE06's own levels at 54 k-points. Near the edges the fit misses a point that is left out of it by about 9 meV, on average.", "The bands have a gap of 5.37 eV, against a gap of 4.67 eV in r²SCAN with spin–orbit coupling.", "Within 0.3 eV of their top, the valence bands have maxima at Γ (one valley) and at Γ (one valley, 0.08 eV lower).", "The sums count the calculated bands' states within 1.2 eV of the band edges, with BoltzTraP2's limit on the Fermi function's argument (fd._FD_XMAX) set to 60. For the second set, our script finds the mean squared velocity at each energy in bins of 0.005 meV, on up to eight randomly shifted k-meshes.", "BoltzTraP2 interpolated the bands from 301 k-points that symmetry leaves distinct, and misses further points near the edges by about 1 meV. The crystal's lattice planes lie up to 8.3 Å apart, so each k-point near a band edge was put on a line of 12 across the zone, at right angles to those planes. As a check, the sums were repeated with lines of half as many, and with a Fourier series that is smoother from one line to the next, each time with other random shifts. That changes the given tables of Seebeck coefficients and conductivities by 1% or less, with a coefficient's size taken as at least 86 μV/K and at most 500.", "The highest power factor is sought among the dopings of 10¹⁷ to 10²¹ per cm³ that give the coefficient the carriers' own sign, and leave the Fermi level within 0.5 eV of the gap. At 300 and 900 K it is still rising at one of those limits. At 300 K its coefficient is under 100 μV/K in size, so the carriers' own conduction of heat would leave a poor thermoelectric.", "The remaining notes are on the crystal's structure and ground state.", "The crystal lies 13 meV per atom above another structure of this formula, one from Alexandria in space group R-3m."]}, "run_times": {"this_property": ["r²SCAN single point, 2 runs (6 atoms): 5 s (72 k-points) and 8 s (294 k-points) on 4 vCPUs (AMD EPYC).", "r²SCAN single point with band energies, 2 runs (6 atoms, 72 k-points): 5 s (bands at 3 k-points) and 9 s (bands at 69 k-points) on 4 vCPUs (AMD EPYC).", "r²SCAN+SOC single point with band energies, 5 runs (6 atoms, 72 k-points): from 19 s (bands at 12 k-points) to 34 s (bands at 43 k-points) on 4 vCPUs (Intel Xeon), summing to 2.2 min.", "Gaussian-process model of a hybrid's correction to the bands, 4 runs: 1 to 2 s each on 4 vCPUs (AMD EPYC), summing to 5 s.", "HSE06+SOC single point with band energies, 3 runs (6 atoms, 75 k-points, light settings): from 84 s (bands at 12 k-points) to 99 s (bands at 18 k-points) on 16 vCPUs (Intel Xeon), summing to 4.5 min.", "r²SCAN+SOC single point with band energies, 2 runs (6 atoms, 72 k-points, bands at 92 k-points): 11 to 12 s each on 16 vCPUs (Intel Xeon).", "BoltzTraP2, band interpolation and Boltzmann transport, 3 runs (6 atoms, 8 bands): from 12 s to 14 s (both of those: 301 irreducible k-points) on 4 vCPUs (AMD EPYC), summing to 38 s.", "BoltzTraP2, band interpolation and search for valleys (6 atoms, 8 bands, 123 irreducible k-points): 2 s on 4 vCPUs (AMD EPYC).", "Together these used 91 vCPU-minutes."]}}